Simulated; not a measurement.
{"formula": "Y4Se3", "space_group": "R-3m", "property": "plasma frequency and Fermi velocity", "method": {"name": "r²SCAN+rVV10", "program": "The DFT code and BoltzTraP2 26.3.1", "known_error": "In our tests on 28 metals, its plasma frequencies missed the measured ones by 13% in the median and were mostly too high, most of all in the magnets Fe and FeSn, at 1.7 and 2.6 times the measured."}, "notes": ["BoltzTraP2 interpolated the bands from 2475 irreducible k-points. The sums over the Fermi surface are at 300 K, without spin–orbit coupling. The plasma frequency is Drude's, unscreened. All electrons are taken to have one mean free path λ, which isn't calculated. Correlations that make electrons heavier are left out."], "structure": {"cell": {"a": 3.954, "c": 39.534}, "sites": [["Y", "6c", 0, 0, 0.1306], ["Y", "6c", 0, 0, 0.3786], ["Se", "3a", 0, 0, 0], ["Se", "6c", 0, 0, 0.2465]], "relaxed_in": "r²SCAN+rVV10", "starting_structure": "a calculated one from the Alexandria database"}, "values": {"plasma_frequency_eV": 2.34, "rms_fermi_velocity_1e5_m_per_s": 3.61, "resistivity_times_mean_free_path_1e-16_ohm_m2": 34.9, "lowest_plasma_frequency_eV": 1.82, "highest_plasma_frequency_eV": 2.56, "resistivity_times_mean_free_path_along_best_axis_1e-16_ohm_m2": 29.7, "resistivity_times_mean_free_path_along_worst_axis_1e-16_ohm_m2": 53.6}, "ground_state": {"method": "r²SCAN+rVV10", "program": "dft", "energy_above_hull_meV_per_atom": 22, "magnetic_order": "none"}, "notes_on_the_results": {"notes": ["The plasma frequency is 2.56 eV in the ab plane and 1.82 along c, with a root mean square of 2.34. On their own k-mesh, these sums have 0.41 states per eV and atom at the Fermi level.", "The resistivity times λ is 29.7 × 10⁻¹⁶ Ω m² in the ab plane and 53.6 along c, with a harmonic mean of 34.9."]}, "run_times": {"this_property": ["r²SCAN+rVV10 single point with band energies (7 atoms, 256 k-points, bands at 49 k-points): 12 s on 4 vCPUs (AMD EPYC).", "r²SCAN+rVV10 single point with band energies, 8 runs (7 atoms, 256 k-points): from 7 s (bands at 140 k-points) to 36 s (bands at 2,475 k-points) on 16 vCPUs (AMD EPYC), summing to 2.2 min.", "BoltzTraP2, band interpolation and Boltzmann transport, 5 runs (7 atoms, 4 bands): from 3 s (49 irreducible k-points) to 29 s (2,475 irreducible k-points) on 4 vCPUs (AMD EPYC), summing to 46 s.", "Together these used 39 vCPU-minutes."]}}